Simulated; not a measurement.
{"formula": "Ca2RuPtN", "space_group": "P4/mmm", "property": "optical response and colour of a metal", "method": {"name": "r²SCAN", "program": "our DFT code", "known_error": "In our tests on 21 metals, its reflectance near 633 nm missed the measured one by 4 percentage points in the median, but by 19 to 28 in copper, TiN and AuAl₂, and in an earlier test by 38 in VN."}, "notes": ["The spectrum is that of independent particles, without local fields or spin–orbit coupling. The free electrons' damping isn't calculated, but taken as 0.1 eV. The transitions between bands are smeared by 0.1 eV, and their lifetimes, which would smooth peaks and dips, are left out.", "A reflectance is a flat surface's at normal incidence, and the colour is that of its mirror reflection in daylight. They and ε are means over polarisations. The film is free-standing and has that mean ε, and the sunlight is AM1.5G. The sphere is far smaller than the wavelength, and a value for a range is a mean over photon energy.", "The lowest plasmon is taken as the first energy at which ε₁ rises through zero with an ε₂ under 2, or under 5 if that zero is sharp. The strongest peak of energy loss can lie far higher. Over 8 eV ε₁ often grazes zero, so the plasmon can be many eV wide, and another zero could have counted. Its energy hasn't been tested against measurement."], "structure": {"cell": {"a": 4.877, "c": 3.757}, "sites": [["Ca", "2e", 0, 0.5, 0.5], ["Ru", "1a", 0, 0, 0], ["Pt", "1c", 0.5, 0.5, 0], ["N", "1b", 0, 0, 0.5]], "relaxed_in": "r²SCAN", "starting_structure": "a calculated one from the Alexandria database"}, "values": {"unscreened_plasma_energy_of_free_electrons_eV": 6.18, "least_unscreened_plasma_energy_over_polarisations_eV": 5.77, "polarisation_of_plasmon_and_onset": "along c", "lowest_plasmon_eV": 11.91, "interband_onset_eV": null, "reflectance_percent": {"450 nm": 47, "550 nm": 61, "633 nm": 74, "650 nm": 75}, "permittivity_at_633_nm": {"ε1": -11, "ε2": 8.0}, "interband_ε2": {"0.5 eV": 24, "0.75 eV": 29, "1 eV": 33, "1.25 eV": 18, "1.5 eV": 14, "2 eV": 6.9, "3 eV": 5.7, "5 eV": 4.4}, "plasmonic_quality_−ε1/ε2_at_633_nm": 1.4, "colour_CIELAB": {"L*": 83, "a*": 6, "b*": 14, "C*": 16}, "sunlight_absorbed_by_an_opaque_piece_percent": 29, "daylight_through_a_10_nm_film_percent": 47, "width_of_hyperbolic_range_eV": 0.0, "absorption_of_a_small_sphere_in_water_um2_per_um3": {"400 to 700 nm": 37, "700 to 1350 nm": 3.9}, "mean_interband_ε2_from_800_to_2500_nm": 25}, "ground_state": {"method": "r²SCAN", "program": "our DFT code", "energy_above_hull_meV_per_atom": 134, "magnetic_order": "none"}, "repeats": [{"of": "a metal's optical spectrum", "report": ["Where the record gives no value, any figure that this repeat has for it isn't a value either.", "Optical spectrum by independent particles, in VASP with r²SCAN, on the structure that r²SCAN relaxed in our DFT code, without local fields or spin–orbit coupling. It takes from our DFT code what the highest bands add to ε₁. The free electrons' damping isn't calculated, but taken as 0.1 eV. VASP smears the transitions by 0.2 eV, against 0.1 in our DFT code, so more of the lowest ones' absorption can show at 0.5 eV.", "The free electrons' plasma energy is 5.89 eV (5.5 across c and 6.7 along c). The plasmon is given for light polarised along c, where the crystal conducts best. That polarisation's ε₁ first rises through zero at 4.46 eV, but with an ε₂ of 4.7 that is too damped to count as a plasmon. With such a loss a zero counts only if its width is under a fifth of its energy, and this one's width is more than that energy. The lowest zero that is sharp, or has little loss, is the plasmon at 11.93 eV.", "The transitions between bands give a mean ε₂ of 27 at 0.5 eV, 31 at 1 eV, 7.6 at 2 eV, 5.4 at 3 eV and 4.4 at 5 eV. Up to 8 eV, it has a peak of 4.9 at 5.4 eV. For light polarised along c, their ε₂ is already over 1 at 0.3 eV, the lowest energy that is looked at, so no onset is given. A clear window, in which it stays under 1 just above the plasmon, is looked for only where the plasmon lies under 5 eV.", "At 633 nm (1.96 eV) the mean ε is −10 + 8.5i, so that −ε₁/ε₂ is 1.2, and a flat surface reflects 72%, as a mean over polarisations.", "It reflects 46% at 450 nm, 60% at 550 nm and 73% at 650 nm. In daylight that is a lightness L* of 82, with a* = 5 (red is positive and green negative) and b* = 15 (yellow is positive and blue negative), for a chroma of 15.", "An opaque piece absorbs 31% of sunlight (AM1.5G), and a free film 10 nm thick, with its ε averaged over directions, would pass 47% of daylight.", "A sphere of it in water, far smaller than the wavelength, has a cross-section for absorption, in μm² for each μm³, of 38 from 400 to 700 nm and 4.3 from 700 to 1350 nm, as means over photon energy. Between 0.5 and 5 eV its most prominent peak is at 3.68 eV, where it is 65 and ε is −2.3 + 4.9i for the polarisation that absorbs most. The sphere's plasmon needs ε₁ near −3.5 and a small ε₂.", "From 800 to 2500 nm the transitions between bands give a mean ε₂ of 25. Within that range their ε₂ is 27 at 0.5 eV, 31 at 0.75 eV, 31 at 1 eV, 19 at 1.25 eV and 13 at 1.5 eV.", "From 5.67 eV to 7.13 eV, ε₁ is negative for one polarisation and positive for another, and that is the widest of several such stretches. But to count as hyperbolic it has to be larger in size than ε₂ in both, and no such range is 0.05 eV wide. Within that stretch it comes nearest at 6.69 eV, where ε is 1.0 + 4.7i across c and −0.95 + 4.5i along c.", "These values are from the mean of the spectra on several k-meshes, whose plasma energies are 5.7, 6.0 and 6.0 eV."]}], "notes_on_the_results": {"notes": ["The free electrons' plasma energy is 6.18 eV (5.8 across c and 6.9 along c). The plasmon is given for light polarised along c, where the crystal conducts best. That polarisation's ε₁ first rises through zero at 4.59 eV, but with an ε₂ of 4.8 that is too damped to count as a plasmon. With such a loss a zero counts only if its width is under a fifth of its energy, and this one's width is more than that energy. The lowest zero that is sharp, or has little loss, is the plasmon at 11.91 eV.", "Up to 8 eV, the mean ε₂ of the transitions between bands has local peaks of 39 at 0.9 eV and 5.2 at 5.4 eV. For light polarised along c, the ε₂ of the transitions between bands is already over 1 at 0.3 eV, the lowest energy that is looked at, so no onset is given. A clear window, in which it stays under 1 just above the plasmon, is looked for only where the plasmon lies under 5 eV.", "Between 0.5 and 5 eV, a small sphere of it in water absorbs with its most prominent peak at 3.67 eV, where its cross-section for each volume is 68 μm² per μm³ and ε is −2.7 + 4.9i for the polarisation that absorbs most. The sphere's plasmon needs ε₁ near −3.5 and a small ε₂.", "From 5.66 eV to 7.08 eV, ε₁ is negative for one polarisation and positive for another, and that is the widest of several such stretches. But to count as hyperbolic it has to be larger in size than ε₂ in both, and no such range is 0.05 eV wide. Within that stretch it comes nearest at 6.59 eV, where ε is 1.2 + 4.8i across c and −1.3 + 4.9i along c."]}, "run_times": {"this_property": ["Our DFT code, r²SCAN single point with independent-particle optics (5 atoms, 686 k-points, 78 bands, k·p interpolation between the k-points): 75 s on 4 vCPUs (Intel Xeon)."]}}